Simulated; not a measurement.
{"formula": "MnSnO3", "space_group": "Pnma", "property": "effective masses", "method": {"name": "r²SCAN+U without spin–orbit coupling or phonons, as the bare bands' conductivity masses, averaged over each edge's carriers at 300 K", "program": "The DFT code and BoltzTraP2 26.3.1"}, "notes": ["A carrier's mass is the harmonic mean over directions.", "The distance to the next band is the least at one k-point, among the states within 0.1 eV of the edge.", "The moments are held in their order, which a real crystal may have lost at 300 K. Another order, even of nearly the same energy, can halve or double a heavy mass.", "These masses can depend strongly on the U, and with the same U two codes differed by a quarter in one of our tests. Real carriers in such a crystal may hop as small polarons, which are left out.", "Coordinates of k are in the reciprocal axes of the conventional cell.", "The remaining notes are on the crystal's structure and ground state.", "In our tests on oxides of divalent Mn or Ni, the gap in r²SCAN with a U was mostly too narrow, by up to 1.8 eV.", "r²SCAN+U can choose the wrong magnetic order, or give one to a crystal that really has none."], "caution": "Some of these results are doubtful; see the notes after them.", "values": {"electron_mass_mₑ": 0.3, "electron_masses_by_direction_mₑ": {"along b": 0.28, "along c": 0.3, "along a": 0.31}, "electron_density_of_states_mass_mₑ": 0.29, "effective_density_of_conduction_states_at_300_K_per_cm3": 3.9e+18, "conduction_bottom_at": "Γ", "distance_to_the_next_conduction_band_of_its_spin_eV": 2.66, "hole_mass_mₑ": 3.7, "hole_masses_by_direction_mₑ": {"along b": 2.7, "along c": 3.5, "along a": 6.7}, "hole_density_of_states_mass_mₑ": 5.0, "effective_density_of_valence_states_at_300_K_per_cm3": 2.8e+20, "valence_top_at": "zone-boundary point k = (0.5, 0, 0.5)", "distance_to_the_next_valence_band_of_its_spin_eV": 0.03}, "structure": {"cell": {"a": 5.494, "b": 7.813, "c": 5.354}, "sites": [["Mn", "4c", 0.0452, 0.25, 0.4924], ["Sn", "4a", 0, 0, 0], ["O", "4c", 0.4326, 0.25, 0.6255], ["O", "8d", 0.1858, 0.5669, 0.6811]], "relaxed_in": "r²SCAN+U (U = 1.7 eV on Mn)", "starting_structure": "a calculated one from the Open Quantum Materials Database"}, "ground_state": {"method": "r²SCAN+U", "program": "dft", "energy_above_hull_meV_per_atom": 28, "magnetic_order": "antiferromagnetic"}, "notes_on_the_results": {"notes": ["The remaining notes are on the crystal's structure and ground state.", "Another structure of this formula, a measured one (COD 1004021) in space group R-3, lies 26 meV per atom below the crystal."], "on_the_method": {"known_error": "We have no test on magnets or on bands as narrow as its holes', whose masses depend strongly on the functional and the U, and whose real carriers often hop as small polarons."}}, "run_times": {"this_property": ["r²SCAN+U single point with band energies, 6 runs (20 atoms, 180 k-points, spin-polarised): from 49 s (bands at 41 k-points) to 2.5 min (bands at 320 k-points) on 16 vCPUs, summing to 10 min.", "BoltzTraP2, band interpolation and Boltzmann transport (20 atoms, 10 bands, 631 irreducible k-points): 30 s on 4 vCPUs (Intel Xeon).", "Together these used 2.8 vCPU-hours."]}}